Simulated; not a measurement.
{"formula": "KPd2F5", "space_group": "Pnma", "property": "phonon spectrum", "method": {"name": "harmonic phonons by finite displacements in r²SCAN", "program": "The DFT code for the forces and phonopy 4.13 for the interpolation, with our own scripts for the force constants and sums", "known_error": "In our tests of r²SCAN on magnetic insulators, mostly with a U, the highest optical frequency at Γ, without any longitudinal shift, was typically 1% from the measured one and at worst 35% (17 crystals), and the entropy, which lacks the spins' part, up to 22% too low (4)."}, "notes": ["The force constants are from frozen waves at 8 distinct wavevectors, on a superlattice that is at least 12 Å across.", "The LO–TO splitting is from Born charges and ε∞ found by perturbation theory with PBEsol+U, on the crystal as relaxed in PBEsol+U, with a U of 3.5 eV on Pd, so the longitudinal modes and the highest frequency are less sure than the rest.", "The optical frequencies at Γ are without the shift of the longitudinal modes.", "The sums over the modes are given whether or not the crystal survives to each temperature, and leave out anharmonicity, thermal expansion and the spins' part.", "An instability between the calculated wavevectors could be missed, as could a weak one to a uniform strain.", "The Debye temperature is that of a Debye spectrum with the same mean frequency, and can lie far from the usual one, which rests on the sound waves.", "The dispersion's lines are in the reciprocal axes of the conventional cell, and run from Γ up to the wave that doubles the primitive cell. A point with * is interpolated, which is least sure for the lowest branches, and can make a real mode imaginary. At ζ = 0 the longitudinal modes have their shift for that direction. Only the lowest and the highest modes are listed, and … stands for the rest.", "Wavevectors q are in the reciprocal axes of the conventional cell.", "The remaining notes are on the crystal's structure and ground state.", "r²SCAN can choose the wrong magnetic order, or give one to a crystal that really has none."], "caution": "Some of these results are doubtful; see the notes after them.", "values": {"has_imaginary_modes": null, "highest_frequency_cm-1": 566, "optical_frequencies_at_gamma_cm-1": [3, 32, 35, 56, 67, 74, 78, 81, 82, 83, 84, 84, 86, 86, 89, 94, 94, 97, 99, 100, 102, 105, 110, 114, 115, 117, 118, 122, 123, 127, 128, 134, 138, 140, 142, 150, 150, 163, 174, 178, 182, 183, 187, 191, 196, 198, 201, 217, 227, 228, 228, 245, 245, 249, 250, 251, 256, 265, 274, 276, 278, 292, 295, 300, 302, 311, 318, 330, 330, 333, 334, 335, 337, 372, 379, 380, 381, 436, 444, 458, 479, 480, 499, 504, 504, 506, 509, 509, 512, 519, 522, 546, 558], "highest_longitudinal_frequency_at_gamma_cm-1": 566, "frequencies_at_zone_boundary_cm-1": {"q = (0, 0, 1/2)": [19, 19, 30, 30, 50, 50, 57, 57, 65, 65, 76, 76, 86, 86, 87, 87, 90, 90, 93, 93, 94, 94, 104, 104, 105, 105, 110, 110, 122, 122, 124, 124, 126, 126, 140, 140, 142, 142, 151, 151, 168, 168, 180, 180, 186, 186, 190, 190, 208, 208, 216, 216, 231, 231, 247, 247, 252, 252, 259, 259, 262, 262, 274, 274, 280, 280, 323, 323, 323, 323, 324, 324, 328, 328, 335, 335, 375, 375, 380, 380, 446, 446, 456, 456, 488, 488, 509, 509, 513, 513, 518, 518, 531, 531, 558, 558], "q = (0, 1/2, 0)": [33, 33, 43, 43, 44, 44, 50, 50, 75, 75, 79, 79, 79, 79, 85, 85, 88, 88, 89, 89, 100, 100, 104, 104, 104, 104, 108, 108, 114, 114, 124, 124, 129, 129, 141, 141, 144, 144, 157, 157, 164, 164, 165, 165, 186, 186, 188, 188, 212, 212, 215, 215, 247, 247, 250, 250, 255, 255, 259, 259, 263, 263, 274, 274, 284, 284, 286, 286, 319, 319, 324, 324, 329, 329, 340, 340, 387, 387, 396, 396, 446, 446, 456, 456, 488, 488, 509, 509, 515, 515, 516, 516, 534, 534, 550, 550], "q = (1/2, 0, 0)": [34, 34, 37, 37, 52, 52, 59, 59, 71, 71, 72, 72, 73, 73, 83, 83, 88, 88, 94, 94, 96, 96, 106, 106, 111, 111, 118, 118, 120, 120, 122, 122, 129, 129, 144, 144, 146, 146, 148, 148, 161, 161, 183, 183, 188, 188, 192, 192, 207, 207, 216, 216, 228, 228, 248, 248, 251, 251, 259, 259, 263, 263, 274, 274, 283, 283, 310, 310, 317, 317, 317, 317, 339, 339, 361, 361, 375, 375, 380, 380, 439, 439, 468, 468, 490, 490, 503, 503, 505, 505, 510, 510, 533, 533, 539, 539], "q = (0, 1/2, 1/2)": [39, 39, 42, 42, 52, 52, 60, 60, 62, 62, 65, 65, 79, 79, 81, 81, 91, 91, 95, 95, 102, 102, 103, 103, 106, 106, 115, 115, 115, 115, 123, 123, 125, 125, 134, 134, 146, 146, 159, 159, 169, 169, 170, 170, 180, 180, 189, 189, 211, 211, 214, 214, 244, 244, 247, 247, 250, 250, 262, 262, 270, 270, 273, 273, 287, 287, 296, 296, 304, 304, 323, 323, 336, 336, 339, 339, 388, 388, 392, 392, 444, 444, 475, 475, 493, 493, 504, 504, 508, 508, 511, 511, 521, 521, 558, 558], "q = (1/2, 1/2, 0)": [42, 42, 42, 42, 59, 59, 59, 59, 73, 73, 73, 73, 80, 80, 80, 80, 93, 93, 93, 93, 101, 101, 101, 101, 110, 110, 110, 110, 117, 117, 117, 117, 124, 124, 124, 124, 158, 158, 158, 158, 169, 169, 169, 169, 184, 184, 184, 184, 214, 214, 214, 214, 247, 247, 247, 247, 256, 256, 256, 256, 268, 268, 268, 268, 288, 288, 288, 288, 313, 313, 313, 313, 347, 347, 347, 347, 389, 389, 389, 389, 451, 451, 451, 451, 497, 497, 497, 497, 520, 520, 520, 520, 529, 529, 529, 529], "q = (1/2, 0, 1/2)": [47, 47, 51, 51, 58, 58, 62, 62, 65, 65, 65, 65, 72, 72, 78, 78, 82, 82, 89, 89, 94, 94, 110, 110, 114, 114, 118, 118, 124, 124, 126, 126, 128, 128, 136, 136, 137, 137, 156, 156, 168, 168, 182, 182, 188, 188, 194, 194, 202, 202, 220, 220, 224, 224, 248, 248, 250, 250, 250, 250, 271, 271, 278, 278, 288, 288, 308, 308, 314, 314, 317, 317, 342, 342, 354, 354, 374, 374, 380, 380, 450, 450, 452, 452, 490, 490, 501, 501, 518, 518, 523, 523, 526, 526, 530, 530], "q = (1/2, 1/2, 1/2)": [49, 49, 49, 49, 60, 60, 60, 60, 70, 70, 70, 70, 75, 75, 75, 75, 89, 89, 89, 89, 98, 98, 98, 98, 112, 112, 112, 112, 121, 121, 121, 121, 131, 131, 131, 131, 155, 155, 155, 155, 166, 166, 166, 166, 185, 185, 185, 185, 215, 215, 215, 215, 247, 247, 247, 247, 259, 259, 259, 259, 268, 268, 268, 268, 281, 281, 281, 281, 317, 317, 317, 317, 347, 347, 347, 347, 389, 389, 389, 389, 454, 454, 454, 454, 498, 498, 498, 498, 508, 508, 508, 508, 537, 537, 537, 537]}, "dispersion_cm-1": {"(ζ, 0, 0)": {"ζ = 0": [0, 0, 0, 3, 32, 35, 56, 67, 74, 78, 81, 82, 83, 84, 84, 86, 89, "…", 512, 519, 528, 546, 558], "ζ = 1/4*": [17, 21, 24, 35, 44, 45, 57, 62, 71, 73, 74, 75, 77, 82, 83, "…", 511, 524, 530, 542, 551], "ζ = 1/2": [34, 34, 37, 37, 52, 52, 59, 59, 71, 71, 72, 72, 73, 73, 83, 83, 89, 89, 94, 94, 96, 96, 106, 106, 111, 111, 118, 118, 120, 120, "…", 503, 503, 505, 505, 510, 510, 533, 533, 539, 539]}, "(0, ζ, 0)": {"ζ = 0": [0, 0, 0, 3, 32, 35, 56, 67, 74, 78, 81, 82, 83, 84, 84, 86, 87, "…", 519, 522, 546, 556, 558], "ζ = 1/4*": [17, 25, 33, 37, 41, 48, 50, 60, 65, 66, 74, 75, 82, 82, 84, "…", 518, 520, 547, 551, 554], "ζ = 1/2": [33, 33, 43, 43, 44, 44, 50, 50, 75, 75, 79, 79, 79, 79, 85, 85, 88, 88, 89, 89, 100, 100, 104, 104, 104, 104, 108, 108, 114, 114, "…", 509, 509, 515, 515, 516, 516, 534, 534, 550, 550]}, "(0, 0, ζ)": {"ζ = 0": [0, 0, 0, 3, 32, 35, 56, 67, 74, 81, 82, 83, 84, 84, 86, 87, 89, "…", 519, 522, 546, 558, 566], "ζ = 1/4*": [9, 18, 19, 27, 30, 46, 53, 61, 75, 76, 79, 81, 84, 84, 85, "…", 518, 521, 542, 557, 563], "ζ = 1/2": [19, 19, 30, 30, 50, 50, 57, 57, 65, 65, 76, 76, 85, 85, 87, 87, 90, 90, 93, 93, 94, 94, 104, 104, 105, 105, 110, 110, 122, 122, "…", 509, 509, 513, 513, 518, 518, 531, 531, 558, 558]}}, "density_of_states": {"bin_width_cm-1": 40, "percent_of_modes": [2, 12, 17, 11, 8, 5, 11, 7, 6, 4, 0, 4, 8, 4, 0]}, "mean_frequency_cm-1": 234, "mean_frequency_by_element_cm-1": {"K": 103, "Pd": 174, "F": 285}, "debye_temperature_of_the_mean_frequency_K": 449, "widest_gap_cm-1": 25, "branch_groups": [{"branches": 80, "range_cm-1": [0, 411], "kinetic_energy_percent": {"F": 57, "Pd": 28, "K": 15}}, {"branches": 16, "range_cm-1": [436, 566], "kinetic_energy_percent": {"F": 88, "Pd": 12}}], "zero_point_energy_meV_per_atom": 43.6, "vibrational_free_energy_meV_per_atom": {"50 K": 43, "100 K": 39, "200 K": 23, "298 K": -4, "600 K": -124, "1000 K": -342}, "vibrational_entropy_J_per_K_mol_atoms": {"50 K": 3.7, "100 K": 10.3, "200 K": 21.4, "298 K": 29.6, "600 K": 45.8, "1000 K": 58.3}, "isochoric_heat_capacity_J_per_K_mol_atoms": {"50 K": 6.4, "100 K": 12.7, "200 K": 19.2, "298 K": 21.8, "600 K": 24.1, "1000 K": 24.6}, "isochoric_specific_heat_at_298_K_J_per_g_K": 0.503, "mean_on_site_force_constant_N_per_m": {"K": 27, "Pd": 304, "F": 115}, "rms_displacement_along_one_axis_at_298_K_Å": null, "rms_displacement_along_one_axis_at_0_K_Å": null, "rms_displacement_by_axis_at_298_K_Å": null}, "structure": {"cell": {"a": 6.122, "b": 7.465, "c": 10.635}, "sites": [["K", "4c", 0.0146, 0.25, 0.3684], ["Pd", "4a", 0, 0, 0], ["Pd", "4c", 0.194, 0.25, 0.7145], ["F", "4c", 0.0464, 0.25, 0.099], ["F", "8d", 0.1838, 0.0674, 0.5808], ["F", "8d", 0.2101, 0.0562, 0.8405]], "relaxed_in": "r²SCAN", "starting_structure": "a calculated one from the Materials Project"}, "ground_state": {"method": "r²SCAN", "program": "dft", "energy_above_hull_meV_per_atom": 8, "magnetic_order": "antiferromagnetic"}, "notes_on_the_results": {"notes": ["The mode of 3 cm⁻¹ at Γ is within the calculation's noise of zero, and so might be imaginary.", "The zone's boundary is listed only where a wave doubles the cell. The softest mode there has 57% of its kinetic energy on Pd, 32% on F and 10% on K, and moves the atoms mostly along a.", "A mode at Γ or on the zone's boundary is too soft, beside the calculation's noise, to be sure of its frequency or that it's real, so the displacements are unsettled and may be far off, and the sums at 50 to 200 K are less sure than the rest.", "The forces are those of its calculated antiferromagnetic order at 0 K.", "The remaining notes are on the crystal's structure and ground state.", "Without a U, the gap in r²SCAN of a compound with moments on an open d shell can be several times too narrow."]}, "run_times": {"this_property": ["r²SCAN single point, 122 runs (spin-polarised): from 32 s (32 atoms, 64 k-points) to 4.7 min (64 atoms, 32 k-points) on 16 vCPUs, summing to 4.8 h.", "PBEsol+U single point, 2 runs (32 atoms, 24 k-points, spin-polarised): 19 to 26 s each on 4 vCPUs (AMD EPYC).", "PBEsol+U single point (32 atoms, 90 k-points, spin-polarised): 40 s on 16 vCPUs (Intel Xeon).", "PBEsol+U search for the lowest filling of the orbitals (32 atoms, 8 k-points, spin-polarised, light settings): 19 s on 4 vCPUs (AMD EPYC).", "PBEsol+U relaxation (32 atoms, 24 k-points, spin-polarised, 7 steps): 38 s on 16 vCPUs (AMD EPYC).", "PBEsol+U single point with band energies, 2 runs (32 atoms, 90 k-points, spin-polarised): 53 s (bands at 74 k-points) and 57 s (bands at 50 k-points) on 16 vCPUs.", "PBEsol+U DFPT permittivity and Born charges with their ground state (32 atoms, 36 k-points, further k-points of its own for the field's response, spin-polarised): 3.1 min on 16 vCPUs (Intel Xeon).", "phonopy, phonon spectrum and thermal properties from given force constants (32 atoms): 14 s on 4 vCPUs (Intel Xeon).", "phonopy, phonon density of states from given force constants (32 atoms): 2 s on 4 vCPUs (Intel Xeon).", "phonopy, phonon dispersion from given force constants (32 atoms): 3 s on 4 vCPUs (Intel Xeon).", "Together these used 79 vCPU-hours."]}}